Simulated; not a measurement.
{"formula": "C10H10AuN2S8", "space_group": "P-1", "property": "electric field gradients and quadrupole couplings", "method": {"name": "r²SCAN+rVV10", "program": "dft", "known_error": "These runs use's own PAW data, which differ from the ground state's."}, "notes": ["The gradients are for atoms at rest. Vzz is the tensor's principal value of largest size. A coupling is the size of eQVzz/h, for the isotope's tabulated quadrupole moment Q (Stone, IAEA, INDC(NDS)-0833, 2021). A site's number counts its element's sites in the structure's order.", "Spin–orbit coupling is left out, which can move the gradients at and beside Au. In our tests it moved some heavy elements' by next to nothing, and Bi's in Bi₂Se₃ by over half.", "Our tests had no ²H, and no ¹⁴N in a molecule. Where water or a CH₃, NH₃ or NH₄ group turns, a measured coupling is an average, and can be far smaller."], "caution": "Some of these results are doubtful; see the notes after them.", "structure": {"cell": {"a": 7.469, "b": 7.887, "c": 15.054, "alpha": 89.57, "beta": 86.41, "gamma": 66.15}, "sites": [["N", "2i", 0.2001, 0.0763, 0.1906], ["N", "2i", 0.2854, 0.5829, 0.7336], ["H", "2i", 0.1043, 0.7061, 0.0008], ["H", "2i", 0.1328, 0.6199, 0.1625], ["H", "2i", 0.1505, 0.1303, 0.7712], ["H", "2i", 0.1371, 0.0508, 0.9304], ["H", "2i", 0.2622, 0.7854, 0.0543], ["H", "2i", 0.2773, 0.8502, 0.8652], ["H", "2i", 0.36, 0.5895, 0.9815], ["H", "2i", 0.39, 0.4964, 0.1425], ["H", "2i", 0.4103, 0.0227, 0.7642], ["H", "2i", 0.3967, 0.9547, 0.93], ["Au", "2i", 0.2425, 0.8296, 0.4622], ["C", "2i", 0.2139, 0.0251, 0.2771], ["C", "2i", 0.2184, 0.234, 0.1811], ["C", "2i", 0.2427, 0.1448, 0.3366], ["C", "2i", 0.237, 0.5167, 0.5881], ["C", "2i", 0.2434, 0.6625, 0.032], ["C", "2i", 0.249, 0.5431, 0.1121], ["C", "2i", 0.2663, 0.6366, 0.6474], ["C", "2i", 0.273, 0.4226, 0.7426], ["C", "2i", 0.2727, 0.9825, 0.889], ["C", "2i", 0.281, 0.0968, 0.8087], ["S", "2i", 0.1991, 0.8207, 0.3106], ["S", "2i", 0.2091, 0.3398, 0.0798], ["S", "2i", 0.2018, 0.5542, 0.4776], ["S", "2i", 0.2367, 0.3254, 0.6442], ["S", "2i", 0.2562, 0.3301, 0.2793], ["S", "2i", 0.2759, 0.1089, 0.4475], ["S", "2i", 0.288, 0.8375, 0.6135], ["S", "2i", 0.292, 0.3129, 0.8433]], "relaxed_in": "r²SCAN+rVV10", "starting_structure": "a measured one from the Crystallography Open Database"}, "values": {"sites": {"N1": {"Vzz_1e21_V_per_m2": -7.36, "asymmetry": 0.28, "isotope": "14N", "quadrupole_coupling_size_MHz": 3.64, "highest_NQR_line_MHz": 2.98}, "N2": {"Vzz_1e21_V_per_m2": -7.33, "asymmetry": 0.28, "isotope": "14N", "quadrupole_coupling_size_MHz": 3.62, "highest_NQR_line_MHz": 2.97}, "H1": {"Vzz_1e21_V_per_m2": 2.68, "asymmetry": 0.03, "isotope": "2H", "quadrupole_coupling_size_MHz": 0.185, "highest_NQR_line_MHz": 0.14}, "H2": {"Vzz_1e21_V_per_m2": 2.61, "asymmetry": 0.04, "isotope": "2H", "quadrupole_coupling_size_MHz": 0.18, "highest_NQR_line_MHz": 0.137}, "H3": {"Vzz_1e21_V_per_m2": 2.53, "asymmetry": 0.03, "isotope": "2H", "quadrupole_coupling_size_MHz": 0.175, "highest_NQR_line_MHz": 0.132}, "H4": {"Vzz_1e21_V_per_m2": 2.72, "asymmetry": 0.04, "isotope": "2H", "quadrupole_coupling_size_MHz": 0.188, "highest_NQR_line_MHz": 0.143}, "H5": {"Vzz_1e21_V_per_m2": 2.63, "asymmetry": 0.03, "isotope": "2H", "quadrupole_coupling_size_MHz": 0.182, "highest_NQR_line_MHz": 0.138}, "H6": {"Vzz_1e21_V_per_m2": 2.62, "asymmetry": 0.04, "isotope": "2H", "quadrupole_coupling_size_MHz": 0.181, "highest_NQR_line_MHz": 0.137}, "H7": {"Vzz_1e21_V_per_m2": 2.73, "asymmetry": 0.04, "isotope": "2H", "quadrupole_coupling_size_MHz": 0.188, "highest_NQR_line_MHz": 0.143}, "H8": {"Vzz_1e21_V_per_m2": 2.54, "asymmetry": 0.03, "isotope": "2H", "quadrupole_coupling_size_MHz": 0.175, "highest_NQR_line_MHz": 0.133}, "H9": {"Vzz_1e21_V_per_m2": 2.62, "asymmetry": 0.03, "isotope": "2H", "quadrupole_coupling_size_MHz": 0.181, "highest_NQR_line_MHz": 0.137}, "H10": {"Vzz_1e21_V_per_m2": 2.67, "asymmetry": 0.04, "isotope": "2H", "quadrupole_coupling_size_MHz": 0.184, "highest_NQR_line_MHz": 0.14}, "Au": {"Vzz_1e21_V_per_m2": 14.9, "asymmetry": 0.55, "Vzz_axis": "at 88° to its shortest bond (to S)", "isotope": "197Au", "quadrupole_coupling_size_MHz": 197, "highest_NQR_line_MHz": 103}, "C1": {"Vzz_1e21_V_per_m2": -0.8, "asymmetry": 0.65}, "C2": {"Vzz_1e21_V_per_m2": -1.69, "asymmetry": 0.22}, "C3": {"Vzz_1e21_V_per_m2": 1.38, "asymmetry": 0.67}, "C4": {"Vzz_1e21_V_per_m2": 1.36, "asymmetry": 0.68}, "C5": {"Vzz_1e21_V_per_m2": 1.23, "asymmetry": 0.16}, "C6": {"Vzz_1e21_V_per_m2": 3.11, "asymmetry": 0.17}, "C7": {"Vzz_1e21_V_per_m2": -0.86, "asymmetry": 0.93}, "C8": {"Vzz_1e21_V_per_m2": -1.76, "asymmetry": 0.11}, "C9": {"Vzz_1e21_V_per_m2": 1.21, "asymmetry": 0.07}, "C10": {"Vzz_1e21_V_per_m2": 3.2, "asymmetry": 0.18}, "S1": {"Vzz_1e21_V_per_m2": 15.8, "asymmetry": 0.93, "isotope": "33S", "quadrupole_coupling_size_MHz": 26.5, "highest_NQR_line_MHz": 15.0}, "S2": {"Vzz_1e21_V_per_m2": -21.5, "asymmetry": 0.82, "isotope": "33S", "quadrupole_coupling_size_MHz": 36.0, "highest_NQR_line_MHz": 19.9}, "S3": {"Vzz_1e21_V_per_m2": 15.4, "asymmetry": 0.82, "isotope": "33S", "quadrupole_coupling_size_MHz": 25.9, "highest_NQR_line_MHz": 14.3}, "S4": {"Vzz_1e21_V_per_m2": 17.9, "asymmetry": 0.74, "isotope": "33S", "quadrupole_coupling_size_MHz": 30.0, "highest_NQR_line_MHz": 16.3}, "S5": {"Vzz_1e21_V_per_m2": 17.8, "asymmetry": 0.71, "isotope": "33S", "quadrupole_coupling_size_MHz": 29.9, "highest_NQR_line_MHz": 16.2}, "S6": {"Vzz_1e21_V_per_m2": 16.0, "asymmetry": 0.92, "isotope": "33S", "quadrupole_coupling_size_MHz": 26.8, "highest_NQR_line_MHz": 15.2}, "S7": {"Vzz_1e21_V_per_m2": 15.9, "asymmetry": 0.96, "isotope": "33S", "quadrupole_coupling_size_MHz": 26.6, "highest_NQR_line_MHz": 15.2}, "S8": {"Vzz_1e21_V_per_m2": -21.1, "asymmetry": 0.84, "isotope": "33S", "quadrupole_coupling_size_MHz": 35.4, "highest_NQR_line_MHz": 19.6}}}, "ground_state": {"method": "r²SCAN+rVV10", "program": "dft", "energy_above_hull_meV_per_atom": 201, "magnetic_order": "none"}, "notes_on_the_results": {"notes": ["By Löwdin's projections in the DFT code, Au's d orbitals hold 9.32 electrons, and dxy + dx²−y² − (dxz + dyz)/2 − dz² is −0.48, with z along the axis of Vzz. These counts move charge from anions to cations, so they compare only between sites with like neighbours, and to about 0.03 electron. A positive imbalance makes Vzz more positive, but uneven p orbitals, which aren't counted, often outweigh it.", "The gradient at Au is less sure than the known error says. Those of linear gold(I) were 11 to 38% too small, and those of square-planar gold(III) up to 1.9 mm/s off, most of all where the measured one is near zero.", "Where the asymmetry is near 1, Vzz's sign and axis say little.", "The remaining notes are on the crystal's structure and ground state.", "In r²SCAN+rVV10, a gap as narrow as this crystal's is often half the real one, or less."]}, "run_times": {"this_property": ["r²SCAN+rVV10 single point with electric field gradients (62 atoms, 60 k-points): 2.0 min on 4 vCPUs (Intel Xeon).", "r²SCAN+rVV10 single point (62 atoms, 60 k-points): 2.1 min on 16 vCPUs (Intel Xeon).", "Together these used 42 vCPU-minutes."]}}